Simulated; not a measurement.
{"formula": "KYS2", "space_group": "R-3m", "property": "electric field gradients and quadrupole couplings", "method": {"name": "r²SCAN+rVV10", "program": "dft", "known_error": "In our tests on 74 crystals, 83 quadrupole couplings of various elements lay typically 10% from the measured ones, and within 25% four times in five, though small ones can be far off."}, "notes": ["The gradients are for atoms at rest. Vzz is the tensor's principal value of largest size. A coupling is the size of eQVzz/h, for the isotope's tabulated quadrupole moment Q (Stone, IAEA, INDC(NDS)-0833, 2021).", "The remaining notes are on the crystal's structure and ground state.", "The gap in r²SCAN+rVV10 is typically 20 to 30% too narrow, by our tests."], "values": {"sites": {"K": {"Vzz_1e21_V_per_m2": -1.84, "asymmetry": 0.0, "Vzz_axis": "along c", "isotope": "39K", "quadrupole_coupling_size_MHz": 2.69, "highest_NQR_line_MHz": 1.34}, "Y": {"Vzz_1e21_V_per_m2": 1.92, "asymmetry": 0.0}, "S": {"Vzz_1e21_V_per_m2": -0.071, "asymmetry": 0.0, "isotope": "33S", "quadrupole_coupling_size_MHz": 0.119, "highest_NQR_line_MHz": 0.06}}}, "structure": {"cell": {"a": 4.025, "c": 21.805}, "sites": [["K", "3a", 0, 0, 0], ["Y", "3b", 0, 0, 0.5], ["S", "6c", 0, 0, 0.2348]], "relaxed_in": "r²SCAN+rVV10", "starting_structure": "a measured one from the Crystallography Open Database"}, "ground_state": {"method": "r²SCAN+rVV10", "program": "dft", "energy_above_hull_meV_per_atom": 0, "magnetic_order": "none"}, "run_times": {"this_property": ["r²SCAN+rVV10 single point with electric field gradients (4 atoms, 400 k-points): 6 s on 4 vCPUs (AMD EPYC)."]}}